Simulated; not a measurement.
{"material": "amorphous SiO₂/largely crystalline HfO₂ with an oxide layer of 50% Dy and 50% Y", "family": "dipole layers between amorphous silica and largely crystalline hafnia", "design": {"dopant": "Dy", "codopant": "Y", "share": 50}, "added_cations_1e14_per_cm2": {"Dy": 3.63, "Y": 3.63}, "method": "Learned potentials made this structure. NEP89 quenched the two films, and PET-MAD relaxed them, and then, with every mass set to 25 u, melted the middle of the stack at 5000 K, held it at 3200 K for 4.5 ps, cooled it to 1400 K in 9 ps and then to 100 K, and relaxed it. r²SCAN in our DFT code at 500 eV (PAW, Γ point, dipole correction) then relaxed it for up to 12 steps, towards 0.12 eV/Å. Atoms tagged 0 stayed where the potentials put them, and those tagged 2 moved as one body. The undoped stacks' and crystalline oxides' values were calculated beforehand in our DFT code, with the same PAW files. A threshold shift is the vacuum step of a blank, which is the same stack with a layer of HfO₂, less this stack's. The learned potential is poor for open 4f shells, so it melted Y in place of Dy, and only the DFT relaxation tells the two apart. There Dy is trivalent, with its 4f electrons held in the core, so their levels are left out of the gap.", "check_against_measurements": "This method missed its check: for six elements, differences between mean shifts were 0.32 V off, where 0.25 was allowed and predicting no change gives 0.44. That supports a large change's direction, and not its size. The other quantities are unchecked. Measured with Dy alone, in other stacks: about −0.25 V from a 1 nm cap, of which an unknown share reached the interface (Van Elshocht et al., Journal of Vacuum Science and Technology B 27, 209, 2009). Measured with Y alone, in other stacks: −0.14 V for 0.1 nm of its oxide, and −0.22 V for 0.7 nm (Zheng et al., IEEE Transactions on Electron Devices, 2022).", "limits": "There is no silicon channel, gate metal or fixed charge, and the layer was put at the interface by hand. The potentials have no explicit long-range electrostatics. PET-MAD's energies favour large dipoles more than r²SCAN's do, so it probably exaggerates differences between layers. The slab's free faces can set its gap. The melt's height is fixed by an assumed volume for each oxide, which the added thickness mostly repeats.", "note": "This is one small glass. Its step scatters from glass to glass by 0.6 to 1.2 V, depending on the layer, so only the mean of many is a prediction. A state's shares are as our DFT code divides it among the atoms, and another division would give other shares.", "caution": "Some of these results are doubtful; see the notes after them.", "zero_of_the_shifts": "The blank only adds HfO₂ to HfO₂, which should shift nothing, yet its vacuum step lies 0.26 ± 0.05 V from that of the stack with no layer, for an unknown cause. So the zero of these shifts is unsure by about that much, and those from the blank were mostly more negative than the measured ones.", "threshold_shift_of_all_cells_V": {"mean": -0.301, "standard_error": 0.07, "cells": 128, "mean_from_the_stack_with_no_layer": -0.036}, "r2SCAN": {"vacuum_step_hafnia_less_silica_eV": -1.004, "slab_gap_eV": 4.331, "highest_filled_state_shares": {"Si": 0.01, "O": 0.94, "Hf": 0.03, "Y": 0.01, "Dy": 0.01}, "lowest_empty_state_shares": {"Si": 0.0, "O": 0.4, "Hf": 0.6, "Y": 0.0, "Dy": 0.0}, "threshold_shift_V": -0.971, "largest_force_left_eV_per_angstrom": 0.085, "dopants": {"Dy": {"effective_coordination_number": 5.16, "oxygen_bond_angstrom": 2.234, "share_of_its_oxygens_on_Si": 0.32, "share_of_its_oxygens_on_Hf": 0.74}, "Y": {"effective_coordination_number": 5.97, "oxygen_bond_angstrom": 2.271, "share_of_its_oxygens_on_Si": 0.21, "share_of_its_oxygens_on_Hf": 0.92}}, "Si_O_Si_bridges": 42, "oxygens_on_one_Si": 12, "O_O_bonds": 0}, "structure_from_the_learned_potentials": {"cell_angstrom": [10.5, 10.5, 29.0], "elements": "Si Si O O O Si O Si Si O O Si O O Si O O O O O O Si O O Si Si Si Si O O O Si O O O O Si O Si O O O O O Si O O O Si O O Si O Si O O Si O O O Si O Si O O O O O Si O Si O O O O Hf O Hf O Hf O O Hf O Hf Hf O O Hf O O O Hf O Hf O Hf O O O Hf O Hf O Hf Hf O Hf O O O O O O O O O O O O Hf O O O O Hf Hf O O Hf O O O Hf Hf Hf O Hf O O Hf O O O Y O O O O Dy O O Y Dy O O Dy Dy O Y Y O O O", "tags": "01101100010001111011011010111101100111011111110010010011101000001100010021211111222212222112121221111122111221211121212122121212122221222111221111111111111111111111", "positions_angstrom": [[5.265, 9.789, 6.172], [7.482, 5.812, 9.21], [7.326, 6.242, 15.275], [4.364, 3.748, 6.577], [8.534, 5.289, 10.314], [0.737, 6.957, 12.271], [2.082, 4.79, 7.228], [4.171, 7.804, 8.185], [0.012, 1.104, 6.899], [3.289, 9.686, 11.817], [4.382, 6.175, 7.905], [0.307, 8.926, 5.908], [2.952, 1.602, 7.382], [1.191, 0.572, 14.555], [9.82, 9.238, 10.903], [10.137, 3.415, 11.171], [10.137, 8.236, 12.187], [5.263, 8.869, 7.55], [8.738, 2.024, 12.854], [0.852, 9.638, 10.556], [6.665, 4.502, 8.698], [3.558, 8.121, 11.348], [1.783, 2.929, 9.116], [0.81, 10.486, 6.011], [1.62, 1.697, 13.536], [8.231, 9.89, 6.144], [3.606, 8.061, 15.393], [6.344, 6.964, 11.702], [6.266, 5.461, 12.413], [1.458, 1.163, 12.007], [0.596, 0.721, 8.397], [9.785, 3.341, 12.75], [0.629, 3.022, 13.617], [3.448, 6.298, 5.536], [4.139, 8.991, 5.246], [4.905, 7.63, 12.031], [2.082, 0.013, 11.105], [7.269, 2.17, 10.451], [2.056, 1.378, 8.715], [4.022, 9.302, 14.513], [9.278, 8.291, 9.724], [0.696, 6.788, 17.939], [6.488, 6.789, 10.067], [5.91, 3.18, 13.249], [10.053, 4.769, 10.285], [3.716, 4.702, 12.717], [1.498, 8.148, 5.116], [10.365, 4.466, 8.704], [7.813, 1.185, 11.684], [6.758, 9.815, 5.486], [2.825, 8.132, 7.327], [6.194, 3.172, 9.609], [8.307, 6.558, 7.997], [2.994, 7.885, 5.719], [3.789, 8.05, 9.741], [2.868, 0.595, 9.824], [5.129, 4.217, 12.245], [8.932, 0.849, 6.536], [0.434, 6.604, 13.831], [9.318, 9.075, 5.218], [3.603, 5.219, 6.797], [0.397, 2.699, 6.789], [4.455, 2.186, 7.184], [5.073, 0.924, 6.347], [5.169, 3.728, 10.715], [0.418, 5.879, 11.099], [5.297, 2.321, 8.583], [10.45, 8.149, 7.326], [1.056, 3.74, 7.897], [2.249, 7.383, 11.923], [9.045, 8.014, 8.155], [8.076, 9.159, 7.577], [2.128, 5.653, 23.824], [9.141, 1.242, 16.496], [9.124, 5.653, 23.82], [1.118, 6.652, 15.885], [4.949, 7.647, 16.294], [7.522, 5.396, 19.716], [8.082, 3.211, 15.541], [9.003, 2.949, 17.666], [9.117, 2.844, 23.88], [2.123, 0.402, 23.83], [0.375, 1.694, 23.458], [0.379, 0.441, 21.874], [7.9, 1.196, 14.867], [9.13, 9.532, 22.36], [9.129, 0.404, 23.832], [0.374, 3.167, 22.072], [3.876, 6.943, 23.456], [6.731, 0.595, 12.726], [3.823, 10.054, 18.148], [5.625, 8.093, 23.883], [7.437, 0.392, 19.739], [5.621, 0.402, 23.816], [5.859, 5.926, 16.809], [7.384, 0.436, 21.874], [2.127, 4.28, 22.353], [6.992, 6.849, 18.222], [10.465, 4.193, 18.067], [4.369, 4.923, 17.869], [1.989, 3.312, 17.856], [5.654, 9.763, 20.245], [9.121, 4.278, 22.354], [7.362, 5.689, 21.874], [0.361, 5.643, 19.648], [4.039, 0.686, 19.731], [3.499, 2.387, 18.957], [5.619, 4.282, 22.357], [2.128, 2.845, 23.881], [9.922, 7.917, 16.021], [2.126, 8.095, 23.882], [0.297, 9.587, 18.227], [2.106, 10.149, 20.19], [9.119, 6.754, 19.768], [7.38, 8.413, 22.071], [8.932, 1.701, 19.279], [5.621, 5.651, 23.835], [9.168, 9.751, 20.259], [3.864, 0.434, 21.869], [2.075, 4.348, 19.818], [5.626, 9.524, 22.353], [5.618, 2.843, 23.881], [3.251, 2.713, 16.408], [3.877, 8.409, 22.063], [3.037, 6.615, 14.883], [3.871, 1.693, 23.45], [3.778, 5.662, 19.736], [3.873, 3.157, 22.055], [5.624, 4.795, 20.271], [7.375, 6.942, 23.458], [0.379, 8.413, 22.061], [0.38, 5.69, 21.869], [7.368, 3.163, 22.061], [0.236, 0.492, 19.652], [0.379, 6.946, 23.452], [2.127, 9.531, 22.355], [3.88, 5.686, 21.872], [7.195, 4.48, 14.302], [0.852, 1.722, 18.154], [5.458, 4.38, 15.569], [7.371, 1.696, 23.452], [9.131, 8.093, 23.884], [5.918, 1.494, 19.022], [9.123, 4.33, 20.282], [8.744, 7.775, 14.116], [8.83, 0.004, 11.149], [7.487, 7.769, 12.408], [3.159, 2.129, 13.722], [2.248, 8.396, 16.33], [9.101, 8.123, 18.18], [7.325, 4.122, 18.023], [8.758, 9.912, 14.642], [2.249, 8.436, 18.677], [3.262, 4.243, 14.784], [6.06, 1.112, 15.562], [2.02, 6.825, 20.117], [0.094, 10.157, 16.042], [4.784, 0.659, 13.815], [7.562, 9.703, 18.138], [5.188, 2.75, 17.346], [5.59, 8.842, 18.124], [8.958, 4.602, 13.28], [4.258, 7.388, 18.968], [1.631, 4.763, 16.215]]}, "structure_after_r2SCAN": {"cell_angstrom": [10.5, 10.5, 29.0], "elements": "Si Si O O O Si O Si Si O O Si O O Si O O O O O O Si O O Si Si Si Si O O O Si O O O O Si O Si O O O O O Si O O O Si O O Si O Si O O Si O O O Si O Si O O O O O Si O Si O O O O Hf O Hf O Hf O O Hf O Hf Hf O O Hf O O O Hf O Hf O Hf O O O Hf O Hf O Hf Hf O Hf O O O O O O O O O O O O Hf O O O O Hf Hf O O Hf O O O Hf Hf Hf O Hf O O Hf O O O Y O O O O Dy O O Y Dy O O Dy Dy O Y Y O O O", "tags": "01101100010001111011011010111101100111011111110010010011101000001100010021211111222212222112121221111122111221211121212122121212122221222111221111111111111111111111", "positions_angstrom": [[5.265, 9.789, 6.172], [7.496, 5.802, 9.208], [7.417, 6.178, 15.213], [4.364, 3.748, 6.577], [8.538, 5.261, 10.316], [0.778, 6.936, 12.233], [2.082, 4.79, 7.228], [4.171, 7.804, 8.185], [0.012, 1.104, 6.899], [3.307, 9.678, 11.808], [4.382, 6.175, 7.905], [0.307, 8.926, 5.908], [2.952, 1.602, 7.382], [1.332, 0.499, 14.496], [9.853, 9.217, 10.884], [10.194, 3.397, 11.142], [10.179, 8.217, 12.166], [5.263, 8.869, 7.55], [8.768, 1.998, 12.8], [0.884, 9.597, 10.511], [6.665, 4.502, 8.698], [3.588, 8.117, 11.342], [1.789, 2.928, 9.11], [0.81, 10.486, 6.011], [1.677, 1.655, 13.48], [8.231, 9.89, 6.144], [3.72, 7.982, 15.318], [6.377, 6.962, 11.686], [6.304, 5.446, 12.366], [1.443, 1.131, 11.957], [0.596, 0.721, 8.397], [9.834, 3.3, 12.715], [0.645, 2.945, 13.608], [3.448, 6.298, 5.536], [4.139, 8.991, 5.246], [4.934, 7.617, 12.009], [2.098, -0.017, 11.076], [7.305, 2.157, 10.407], [2.056, 1.378, 8.715], [4.164, 9.223, 14.448], [9.285, 8.271, 9.721], [0.786, 6.742, 17.851], [6.516, 6.798, 10.052], [5.925, 3.162, 13.191], [10.064, 4.76, 10.279], [3.744, 4.71, 12.651], [1.498, 8.148, 5.116], [10.365, 4.466, 8.704], [7.838, 1.162, 11.634], [6.758, 9.815, 5.486], [2.825, 8.132, 7.327], [6.216, 3.162, 9.589], [8.307, 6.558, 7.997], [2.994, 7.885, 5.719], [3.804, 8.064, 9.733], [2.883, 0.588, 9.806], [5.153, 4.213, 12.198], [8.932, 0.849, 6.536], [0.489, 6.551, 13.781], [9.318, 9.075, 5.218], [3.603, 5.219, 6.797], [0.397, 2.699, 6.789], [4.455, 2.186, 7.184], [5.073, 0.924, 6.347], [5.186, 3.709, 10.681], [0.441, 5.881, 11.051], [5.297, 2.321, 8.583], [10.45, 8.149, 7.326], [1.056, 3.74, 7.897], [2.285, 7.364, 11.895], [9.045, 8.014, 8.155], [8.076, 9.159, 7.577], [2.244, 5.588, 23.708], [9.243, 1.208, 16.405], [9.239, 5.588, 23.704], [1.216, 6.602, 15.811], [5.04, 7.54, 16.23], [7.638, 5.35, 19.624], [8.149, 3.157, 15.442], [9.095, 2.91, 17.575], [9.232, 2.779, 23.764], [2.238, 0.338, 23.714], [0.49, 1.63, 23.342], [0.494, 0.376, 21.758], [7.978, 1.149, 14.806], [9.246, 9.467, 22.244], [9.244, 0.34, 23.716], [0.489, 3.103, 21.956], [3.991, 6.878, 23.34], [6.751, 0.575, 12.668], [3.95, 9.99, 18.041], [5.741, 8.028, 23.767], [7.555, 0.333, 19.624], [5.737, 0.338, 23.7], [5.992, 5.836, 16.767], [7.499, 0.371, 21.758], [2.242, 4.216, 22.237], [7.117, 6.815, 18.158], [10.569, 4.13, 17.955], [4.446, 4.855, 17.765], [2.107, 3.242, 17.757], [5.776, 9.704, 20.127], [9.236, 4.214, 22.238], [7.477, 5.624, 21.758], [0.474, 5.581, 19.539], [4.16, 0.616, 19.62], [3.62, 2.319, 18.85], [5.734, 4.218, 22.241], [2.244, 2.78, 23.765], [10.021, 7.88, 15.951], [2.241, 8.03, 23.766], [0.423, 9.535, 18.126], [2.227, 10.084, 20.078], [9.25, 6.69, 19.704], [7.496, 8.349, 21.955], [9.045, 1.64, 19.166], [5.736, 5.586, 23.719], [9.282, 9.678, 20.135], [3.979, 0.369, 21.753], [2.179, 4.269, 19.721], [5.742, 9.46, 22.237], [5.734, 2.778, 23.765], [3.354, 2.625, 16.302], [3.992, 8.345, 21.947], [3.122, 6.563, 14.783], [3.986, 1.629, 23.334], [3.89, 5.591, 19.634], [3.988, 3.092, 21.94], [5.742, 4.723, 20.156], [7.49, 6.878, 23.342], [0.494, 8.349, 21.945], [0.496, 5.626, 21.753], [7.484, 3.098, 21.946], [0.353, 0.429, 19.539], [0.494, 6.882, 23.336], [2.243, 9.466, 22.239], [3.995, 5.622, 21.756], [7.248, 4.437, 14.22], [0.965, 1.661, 18.056], [5.548, 4.326, 15.497], [7.487, 1.632, 23.336], [9.246, 8.028, 23.768], [6.04, 1.436, 18.915], [9.22, 4.252, 20.156], [8.812, 7.719, 14.083], [8.87, -0.009, 11.108], [7.514, 7.769, 12.396], [3.209, 2.125, 13.609], [2.367, 8.333, 16.255], [9.223, 8.079, 18.128], [7.414, 4.104, 17.896], [8.836, 9.87, 14.572], [2.371, 8.372, 18.578], [3.375, 4.204, 14.722], [6.139, 1.079, 15.506], [2.134, 6.752, 20.009], [0.171, 10.102, 15.961], [4.828, 0.639, 13.798], [7.681, 9.656, 18.014], [5.292, 2.675, 17.248], [5.712, 8.771, 18.025], [9.021, 4.577, 13.219], [4.391, 7.319, 18.901], [1.747, 4.719, 16.139]]}, "notes_on_the_results": {"known_limit": "Where our DFT code holds a lanthanide's 4f shell in the core, it uses pslibrary's PAW files with an added f projector. That projector was set by agreement with VASP, so a repeat in VASP isn't wholly independent. "}, "run_times": ["melt and quench of 2 cells with the learned potential PET-MAD, 64 runs (164 atoms): 2,441 to 5,552 s each on 4 vCPUs (AMD EPYC, Intel Xeon).", "r²SCAN relaxation in our DFT code, 128 runs (164 atoms): 108 to 2,228 s each on 16 vCPUs (AMD EPYC, Intel Xeon).", "HSE06 single point in our DFT code, 4 runs (164 atoms): 458 to 1,429 s each on 16 vCPUs (AMD EPYC, Intel Xeon)."]}